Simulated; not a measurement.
{"formula": "Li2CoSiO4", "space_group": "Pna2_1", "property": "surface energy and band edges", "of": {"face": "(2 1 0)", "termination": "2 Li, with 2 O at 0.16 Å beneath it as cut"}, "method": {"name": "r²SCAN+U (U = 2.3 eV on Co) on a slab", "program": "dft", "known_error": "Magnets with a gap are untested, and on ten faces of other crystals ionisation energies were on average 0.8 eV too low in r²SCAN and 0.4 eV off in HSE06, and up to 1.7 and 1.1 too low. No slab in those tests had a U."}, "notes": ["The slab was started in the crystal's magnetic order, and no other was tried at the face.", "The band edges are the crystal's own, and leave out the face's states in the gap.", "The moments are sizes, for each element's outermost atoms, however deep those lie. Each is within a sphere whose radius is about 0.4 of its atom's shortest bond, so a change in that bond at the face changes the value by that alone.", "The cut breaks 9.9 Li–O (1.96 to 2.05 Å) and 4.9 Co–O (1.98 Å) bonds per nm², for the two new faces together.", "The slab is bare and stoichiometric. A learned potential (PET-OMat) chose its cut and starting positions, from which r²SCAN+U relaxed it, with its middle held. A reconstruction may have been missed.", "The remaining notes are on the crystal's structure and ground state.", "In our tests on oxides, the gap in r²SCAN with a U missed measured ones by 0.5 eV on average, and was about as often too wide as too narrow.", "r²SCAN+U can choose the wrong magnetic order, or give one to a crystal that really has none."], "caution": "Some of these results are doubtful; see the notes after them.", "values": {"surface_energy_J_per_m2": 0.9, "ionisation_energy_eV": 5.37, "electron_affinity_eV": 1.33, "gap_at_face_eV": 2.36, "filled_surface_states_above_valence_top_eV": 0.3, "empty_surface_states_below_conduction_bottom_eV": 1.39, "tensile_surface_stress_averaged_over_directions_N_per_m": -0.1, "outer_atoms_move_out_from_slab_middle_A": {"Li": -0.12}, "moment_within_spheres_of_topmost_atoms_μB": {"Co": 2.42}, "their_moment_within_spheres_in_the_crystal_μB": {"Co": 2.5}}, "structure": {"cell": {"a": 10.677, "b": 6.233, "c": 4.934}, "sites": [["Li", "4a", 0.0784, 0.243, 0], ["Li", "4a", 0.1621, 1.0006, 0.4997], ["Co", "4a", 0.1648, 0.4937, 0.4971], ["Si", "4a", 0.0861, 0.7502, 0.9927], ["O", "4a", 0.0588, 0.2469, 0.601], ["O", "4a", 0.0889, 0.7503, 0.6612], ["O", "4a", 0.1584, 0.5318, 0.0952], ["O", "4a", 0.1576, 0.9656, 0.1036]], "relaxed_in": "r²SCAN+U (U = 2.3 eV on Co)", "starting_structure": "a calculated one from the Materials Project", "slab": {"atoms": 320, "thickness_A": 20.3, "surface_cell": {"a": 9.87, "b": 16.41, "gamma": 90.0}}}, "ground_state": {"method": "r²SCAN+U", "program": "dft", "energy_above_hull_meV_per_atom": 0, "magnetic_order": "antiferromagnetic"}, "notes_on_the_results": {"notes": ["A calculation of the band edges in HSE06 failed.", "In the slab's middle, the orbitals that have a U started from the crystal's own filling. Near its faces they went on from a thinner slab's, which had started from that too. The free atoms were slightly shaken. Some or all of the outer Co ions ended in another filling than the crystal's. The outer ions' other fillings weren't searched, and one may lie lower."]}, "run_times": {"this_property": ["The learned potential PET-OMat, first guess at the structure, which DFT may not use (64 atoms): 11 s on 4 vCPUs (Intel Xeon).", "The learned potential PET-OMat, screening and relaxations of candidate slabs, 7 runs: from 10 s (at most 96 atoms) to 12 min (at most 200 atoms, 10 faces) on 16 vCPUs, summing to 25 min.", "r²SCAN+U relaxation in a fixed cell, 8 runs (spin-polarised): from 1.9 min (64 atoms, 30 k-points, 5 steps) to 20 min (320 atoms, 2 k-points, cell with vacuum, 6 steps) on 16 vCPUs (Intel Xeon), summing to 66 min.", "r²SCAN+U single point, 14 runs (spin-polarised): from 21 s (64 atoms, 4 k-points, cell with vacuum) to 18 min (192 atoms, 8 k-points, cell with vacuum) on 16 vCPUs (Intel Xeon), summing to 65 min.", "r²SCAN+U single point (192 atoms, 54 k-points, spin-polarised, cell with vacuum): 68 min on 32 vCPUs (Intel Xeon).", "r²SCAN+U single point with band energies (320 atoms, 6 k-points, bands at 14 k-points, spin-polarised, cell with vacuum): 35 min on 32 vCPUs (Intel Xeon).", "r²SCAN+U single point with band energies, 3 runs (spin-polarised): from 26 s (64 atoms, 18 k-points, bands at 1 k-point) to 11 min (128 atoms, 12 k-points, bands at 17 k-points, cell with vacuum) on 16 vCPUs (Intel Xeon), summing to 12 min.", "HSE06 single point with band energies (64 atoms, 12 k-points, bands at 3 k-points, spin-polarised): 81 s on 32 vCPUs (AMD EPYC).", "HSE06 single point, with its SCF unconverged, 2 runs (192 atoms, 2 k-points, spin-polarised, cell with vacuum): 80 min to 2.1 h each on 32 vCPUs (Intel Xeon).", "HSE06 single point (64 atoms, 4 k-points, spin-polarised, cell with vacuum): 5.3 h on 16 vCPUs (Intel Xeon).", "Together these used 295 vCPU-hours.", "These runs were for 4 cuts of its faces together."]}}